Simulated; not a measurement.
{"formula": "Mn5Pd4Au", "space_group": "P4/mmm", "property": "plasma frequency and Fermi velocity", "method": {"name": "r²SCAN", "program": "The DFT code and BoltzTraP2 26.3.1", "known_error": "In our tests on 28 metals, its plasma frequencies missed the measured ones by 13% in the median and were mostly too high, most of all in the magnets Fe and FeSn, at 1.7 and 2.6 times the measured."}, "notes": ["BoltzTraP2 interpolated the bands from 3582 irreducible k-points. The sums over the Fermi surface are at 300 K, without spin–orbit coupling. The plasma frequency is Drude's, unscreened. All electrons are taken to have one mean free path λ, which isn't calculated. Correlations that make electrons heavier are left out.", "These are the figures of the magnetic order that is given, and can change much with that order.", "The remaining notes are on the crystal's structure and ground state.", "r²SCAN can give a metal moments that are too large, or that the real one lacks, and can choose the wrong order.", "r²SCAN's large moments on Mn made several metals' volumes over 5% too large in our tests."], "caution": "The crystal's structure or ground state is in some doubt; see the notes after the results.", "values": {"plasma_frequency_eV": 3.5, "rms_fermi_velocity_1e5_m_per_s": 6.02, "resistivity_times_mean_free_path_1e-16_ohm_m2": 25.5, "lowest_plasma_frequency_eV": 1.79, "highest_plasma_frequency_eV": 4.1, "resistivity_times_mean_free_path_along_best_axis_1e-16_ohm_m2": 18.6, "resistivity_times_mean_free_path_along_worst_axis_1e-16_ohm_m2": 102}, "structure": {"cell": {"a": 2.865, "c": 18.323}, "sites": [["Mn", "1a", 0, 0, 0], ["Mn", "2g", 0, 0, 0.1961], ["Mn", "2g", 0, 0, 0.3927], ["Pd", "2h", 0.5, 0.5, 0.0981], ["Pd", "2h", 0.5, 0.5, 0.2943], ["Au", "1d", 0.5, 0.5, 0.5]], "relaxed_in": "r²SCAN", "starting_structure": "a calculated one from the Alexandria database"}, "ground_state": {"method": "r²SCAN", "program": "dft", "energy_above_hull_meV_per_atom": 13, "magnetic_order": "antiferromagnetic"}, "notes_on_the_results": {"notes": ["The plasma frequency is 4.10 eV in the ab plane and 1.79 along c, with a root mean square of 3.50. On their own k-mesh, these sums have 0.19 states per eV and atom at the Fermi level.", "The resistivity times λ is 18.6 × 10⁻¹⁶ Ω m² in the ab plane and 102 along c, with a harmonic mean of 25.5.", "The remaining notes are on the crystal's structure and ground state.", "The crystal's relaxation moved far from the starting structure."]}, "run_times": {"this_property": ["r²SCAN single point with band energies, 34 runs (20 atoms, 288 k-points, spin-polarised): from 44 s (bands at 84 k-points) to 4.3 min (bands at 256 k-points) on 16 vCPUs, summing to 54 min.", "BoltzTraP2, band interpolation and Boltzmann transport, 5 runs (20 atoms, 22 bands): from 12 s (35 irreducible k-points) to 27 s (1,218 irreducible k-points) on 4 vCPUs, summing to 84 s.", "BoltzTraP2, band interpolation and Boltzmann transport (20 atoms, 22 bands, 3,582 irreducible k-points): 70 s on 32 vCPUs (AMD EPYC).", "Together these used 15 vCPU-hours."]}}